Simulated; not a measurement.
{"series": "Capture at the (+3/+2) level of Sb on an anion's site, in several hosts", "what_changes": "the host", "about": "These values are gathered from the members' own records, and the series may have further members that aren't given here. A pair of members is compared in the methods that have both. The methods disagree on it if two put it in opposite orders, each by more than any stated margin, and it's otherwise too close to tell if one is within that margin. Signs are counted likewise. A percentage is null where the mean size is within the margin. Agreement between methods doesn't show that they're right.", "quantities": [{"quantity": "the level above the valence band, in eV", "methods_and_checks": ["DFT, in supercells of 120 to 224 sites, with the screened hybrid HSE06, r²SCAN with 1/ε∞ of exact exchange (DD-r²SCAN), the middle-range hybrid HISS and plain r²SCAN. Each has its own band edges and its own curves, along the line between the two charges' minima. A small v is a vacancy. HSE06's levels passed their lab check, missing 55 measured ones, mostly in Si, Ge and GaN, by 0.13 eV on average (10% of the gap), while HISS's and r²SCAN's failed it. HSE06's differences within a host missed by 0.14 eV, nearly their own mean size, its only three in oxides were about 0.4 eV too shallow, and no gate oxide or silicon nitride was checked."], "members": [{"member": "Sb_N in wurtzite GaN", "note": "Its own record has further notes. It's outside the gap in r²SCAN.", "HSE06": 0.2, "DD-r²SCAN": 0.3, "HISS": 0.53, "r²SCAN": -0.46}, {"member": "Sb_N in wurtzite AlN", "note": "Its own record has further notes.", "HSE06": 0.87, "DD-r²SCAN": 1.32, "HISS": 1.21, "r²SCAN": 0.39}, {"member": "Sb_N in β-Si₃N₄", "note": "It lies on site 2 of N's 2 kinds (3 Si at a mean 1.74 Å in the crystal). Its own record has further notes. In Sb_N(+3), Sb has left its site. In Sb_N(+2), Sb has left its site.", "HSE06": 0.52, "DD-r²SCAN": 1.02, "HISS": 0.88, "r²SCAN": 0.02}], "agreement": {"margin": 0.03, "all methods": {"on_each_member's_sign": {"agree": 1, "disagree": 1, "too_close_to_tell": 1}, "on_each_pair's_order": {"agree": 3, "disagree": 0}}, "DD-r²SCAN against HSE06": {"on_each_member's_sign": {"agree": 3, "disagree": 0}, "on_each_pair's_order": {"agree": 3, "disagree": 0}, "mean_difference": 0.35, "mean_absolute_difference_as_percent_of_the_mean_size": 66.0, "mean_absolute_difference_in_changes_between_members_as_percent_of_their_mean_size": 59.7}, "HISS against HSE06": {"on_each_member's_sign": {"agree": 3, "disagree": 0}, "on_each_pair's_order": {"agree": 3, "disagree": 0}, "mean_difference": 0.343, "mean_absolute_difference_as_percent_of_the_mean_size": 64.8, "mean_absolute_difference_in_changes_between_members_as_percent_of_their_mean_size": 4.5}, "r²SCAN against HSE06": {"on_each_member's_sign": {"agree": 1, "disagree": 1, "too_close_to_tell": 1}, "on_each_pair's_order": {"agree": 3, "disagree": 0}, "mean_difference": -0.547, "mean_absolute_difference_as_percent_of_the_mean_size": 103.1, "mean_absolute_difference_in_changes_between_members_as_percent_of_their_mean_size": 26.9}}}, {"quantity": "the mean of the two charges' relaxation energies, in eV", "methods_and_checks": ["DFT, in supercells of 120 to 224 sites, with the screened hybrid HSE06, r²SCAN with 1/ε∞ of exact exchange (DD-r²SCAN), the middle-range hybrid HISS and plain r²SCAN. Each has its own band edges and its own curves, along the line between the two charges' minima. A small v is a vacancy. These missed their lab check: 20 in HSE06, mostly in GaN, were too large by 0.17 eV on average (53% of their mean), as an offset and not a factor, though changes within a host were good to 28%."], "members": [{"member": "Sb_N in wurtzite GaN", "note": "Its own record has further notes. r²SCAN's rests on an extended curve.", "HSE06": 1.33, "DD-r²SCAN": 1.33, "HISS": 1.55, "r²SCAN": 1.09}, {"member": "Sb_N in wurtzite AlN", "note": "Its own record has further notes.", "HSE06": 0.67, "DD-r²SCAN": 0.7, "HISS": 0.73, "r²SCAN": 0.62}, {"member": "Sb_N in β-Si₃N₄", "note": "It lies on site 2 of N's 2 kinds (3 Si at a mean 1.74 Å in the crystal). Its own record has further notes. In Sb_N(+3), Sb has left its site. In Sb_N(+2), Sb has left its site.", "HSE06": 0.82, "DD-r²SCAN": 0.86, "HISS": 0.89, "r²SCAN": 0.76}], "agreement": {"margin": 0.03, "all methods": {"on_each_member's_sign": {"agree": 3, "disagree": 0}, "on_each_pair's_order": {"agree": 3, "disagree": 0}}, "DD-r²SCAN against HSE06": {"on_each_member's_sign": {"agree": 3, "disagree": 0}, "on_each_pair's_order": {"agree": 3, "disagree": 0}, "mean_difference": 0.0233, "mean_absolute_difference_as_percent_of_the_mean_size": 2.5, "mean_absolute_difference_in_changes_between_members_as_percent_of_their_mean_size": 6.1}, "HISS against HSE06": {"on_each_member's_sign": {"agree": 3, "disagree": 0}, "on_each_pair's_order": {"agree": 3, "disagree": 0}, "mean_difference": 0.117, "mean_absolute_difference_as_percent_of_the_mean_size": 12.4, "mean_absolute_difference_in_changes_between_members_as_percent_of_their_mean_size": 24.2}, "r²SCAN against HSE06": {"on_each_member's_sign": {"agree": 3, "disagree": 0}, "on_each_pair's_order": {"agree": 3, "disagree": 0}, "mean_difference": -0.117, "mean_absolute_difference_as_percent_of_the_mean_size": 12.4, "mean_absolute_difference_in_changes_between_members_as_percent_of_their_mean_size": 28.8}}}, {"quantity": "the classical barrier to capturing a hole, in eV, where the level is in the gap and the curves give one under 2.5", "methods_and_checks": ["DFT, in supercells of 120 to 224 sites, with the screened hybrid HSE06, r²SCAN with 1/ε∞ of exact exchange (DD-r²SCAN), the middle-range hybrid HISS and plain r²SCAN. Each has its own band edges and its own curves, along the line between the two charges' minima. A small v is a vacancy. These missed their lab check: half of 16 in HSE06 were 0.12 to 2.3 eV where the measured activation energy is under 0.09, so a high one doesn't show that the real capture is slow."], "members": [{"member": "Sb_N in wurtzite GaN", "note": "Its own record has further notes."}, {"member": "Sb_N in wurtzite AlN", "note": "Its own record has further notes.", "HSE06": 0.02, "r²SCAN": 0.02}, {"member": "Sb_N in β-Si₃N₄", "note": "It lies on site 2 of N's 2 kinds (3 Si at a mean 1.74 Å in the crystal). Its own record has further notes. In Sb_N(+3), Sb has left its site. In Sb_N(+2), Sb has left its site.", "HSE06": 0.02, "DD-r²SCAN": 0.01, "HISS": 0.0}]}]}